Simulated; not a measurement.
{"formula": "CuCoOS", "space_group": "P2_1/m", "property": "altermagnetism and spin splitting", "method": {"name": "r²SCAN", "program": "dft", "known_error": "Its classing of a given order agreed with a second analysis for all 137 antiferromagnets in our tests, so it is as sure as the calculated order and structure."}, "notes": ["These values belong to the calculated collinear order, which may well not be the real one, and another order would have others.", "In the calculated order, spins are parallel out to 2.78 Å, and opposed in all of the Cu–Cu pairs at 2.83 Å and in none of the Co–Co pairs at 3.57 Å. The real crystal's pattern can be another.", "The remaining notes are on the crystal's structure and ground state.", "Without a U, r²SCAN can turn an insulating sulfide or selenide with moments into a metal, as r²SCAN did GaV₄S₈ in our tests, though most such metals had no gap in HSE06 either.", "r²SCAN can give a metal moments that are too large, or that the real one lacks, and can choose the wrong order."], "values": {"is_altermagnet": false, "largest_spin_moment_within_a_sphere_μB": 2.28}, "structure": {"cell": {"a": 3.708, "b": 3.568, "c": 8.789, "beta": 90.17}, "sites": [["Cu", "2e", 0.245, 0.25, 0.4366], ["Co", "2e", 0.1246, 0.25, 0.9027], ["O", "2e", 0.7469, 0.25, 0.4822], ["S", "2e", 0.2835, 0.25, 0.1522]], "relaxed_in": "r²SCAN", "starting_structure": "a calculated one from the Open Quantum Materials Database"}, "ground_state": {"method": "r²SCAN", "program": "dft", "energy_above_hull_meV_per_atom": 468, "magnetic_order": "antiferromagnetic"}, "notes_on_the_results": {"notes": ["It isn't an altermagnet, since a translation takes one spin's atoms to the other's, which makes the two spins' bands the same at every k-point. None of the orders that were searched is one.", "The remaining notes are on the crystal's structure and ground state.", "The crystal's relaxation began in space group P4/nmm with 8 atoms in the primitive cell, and didn't keep that symmetry."]}}